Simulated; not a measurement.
{"formula": "RbKAs", "space_group": "Pmma", "property": "magnetic ground state among collinear orders", "method": {"name": "r²SCAN+rVV10", "program": "dft", "known_error": "On metals with no moment on V to Ni or in an f shell in our tests, it told rightly whether a magnet has a net moment or is an antiferromagnet in 4 of 7, gave moments to 7 of 18 that have no magnetic order, and made weak magnets' moments several times too large. Its competing phases and elements may have used any of our builds. Put on one zero, their energies agreed within 0.13 meV per atom in nine of ten, but about one magnetic run in fifty ended in another state."}, "notes": ["The moments are spins alone, and a site's is that within a sphere whose radius is about 0.4 of its atom's shortest bond.", "A label such as As1 counts that element's sites, in the structure's order."], "caution": "Some of these results are doubtful; see the notes after them.", "structure": {"cell": {"a": 14.473, "b": 5.343, "c": 8.935}, "sites": [["Rb", "2e", 0.25, 0, 0.1399], ["Rb", "4i", 0.0508, 0, 0.7957], ["K", "2f", 0.25, 0.5, 0.795], ["K", "4j", 0.1293, 0.5, 0.4225], ["As", "2e", 0.25, 0, 0.5472], ["As", "4j", 0.0759, 0.5, 0.0561]], "relaxed_in": "r²SCAN+rVV10", "starting_structure": "a calculated one from the Alexandria database"}, "values": {"magnetic_order": "ferromagnetic", "kind_of_order_is_decided_in_this_method": false, "net_moment_μB_per_formula_unit": 0.33, "magnetisation_T": 0.034, "site_moments_μB": {"As1": 0.03, "As2": 0.16}, "spin_polarisation_at_fermi_level_percent": -100, "whole_band_gap_of_the_insulating_spin_eV": 0.42, "list_of_orders": [{"order": "parallel spins", "energy_meV_per_magnetic_atom": 0}, {"order": "spins opposed in none of the As2–As2 pairs at 5.04 Å and all at 8.23 Å", "energy_meV_per_magnetic_atom": 1.3}, {"order": "spins opposed in all of the As2–As2 pairs at 5.04 Å and none at 8.23 Å", "energy_meV_per_magnetic_atom": 2.7}, {"order": "spins opposed in all of the As2–As2 pairs at 5.04 Å and all at 8.23 Å", "energy_meV_per_magnetic_atom": 3.7}]}, "ground_state": {"method": "r²SCAN+rVV10", "program": "dft", "energy_above_hull_meV_per_atom": 55}, "notes_on_the_results": {"notes": ["By their coarse meshes of k-points, the list's energies can be several meV off.", "The polarisation is averaged over about 0.1 eV, and is negative since it favours the minority spin.", "The magnetic order is undecided, since the lowest states are too close to rank with confidence. One of them has opposed spins and no net moment, and the values are for another. DFT often gives a metal weak moments that the real one lacks, so this one's may not be real.", "This is the lowest state found from 19 collinear starts. The list's distances and energies, per magnetic atom, are from rougher runs with fewer k-points, on the structure relaxed from parallel spins. With the full k-points, and relaxed only where that promised a gain, the best other state lies 1.4 meV per magnetic atom higher. The list leaves out the state without moments, which lies at +38. The atoms that count as magnetic here are 2/3 of the As.", "It is a half-metal, with its gap in the majority spin."]}}